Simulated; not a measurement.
{"formula": "Ba2Ge3", "space_group": "Imm2", "property": "optical response and colour of a metal", "method": {"name": "r²SCAN", "program": "dft", "known_error": "In our tests on 21 metals, its reflectance near 633 nm missed the measured one by 4 percentage points in the median, but by 19 to 28 in copper, TiN and AuAl₂, and in an earlier test by 38 in VN."}, "notes": ["The spectrum is that of independent particles, without local fields or spin–orbit coupling. The free electrons' damping isn't calculated, but taken as 0.1 eV. The transitions between bands are smeared by 0.1 eV, and their lifetimes, which would smooth peaks and dips, are left out.", "A reflectance is a flat surface's at normal incidence, and the colour is that of its mirror reflection in daylight. They and ε are means over polarisations. The film is free-standing and has that mean ε, and the sunlight is AM1.5G. The sphere is far smaller than the wavelength, and a value for a range is a mean over photon energy. The dip is the lowest clear local minimum from 390 to 750 nm, and its place is only rough.", "The lowest plasmon is taken as the first energy at which ε₁ rises through zero with an ε₂ under 2, or under 5 if that zero is sharp. The strongest peak of energy loss can lie far higher. Over 8 eV ε₁ often grazes zero, so the plasmon can be many eV wide, and another zero could have counted. Its energy hasn't been tested against measurement."], "values": {"unscreened_plasma_energy_of_free_electrons_eV": 2.91, "least_unscreened_plasma_energy_over_polarisations_eV": 1.4, "polarisation_of_plasmon_and_onset": "along a", "lowest_plasmon_eV": 11.05, "interband_onset_eV": null, "reflectance_percent": {"450 nm": 42, "550 nm": 35, "633 nm": 33, "650 nm": 33}, "permittivity_at_633_nm": {"ε1": 7.1, "ε2": 8.3}, "dip_in_reflectance": {"wavelength_nm": 660, "reflectance_percent": 33}, "interband_ε2": {"0.5 eV": 4.3, "0.75 eV": 2.8, "1 eV": 4.3, "1.25 eV": 9.8, "1.5 eV": 14, "2 eV": 8.6, "3 eV": 12, "5 eV": 6.7}, "colour_CIELAB": {"L*": 66, "a*": 2, "b*": -6, "C*": 7}, "sunlight_absorbed_by_an_opaque_piece_percent": 60, "daylight_through_a_10_nm_film_percent": 41, "width_of_hyperbolic_range_eV": 0.57, "absorption_of_a_small_sphere_in_water_um2_per_um3": {"400 to 700 nm": 13, "700 to 1350 nm": 7.2}, "mean_interband_ε2_from_800_to_2500_nm": 6.8}, "structure": {"cell": {"a": 4.11, "b": 9.523, "c": 8.197}, "sites": [["Ba", "4d", 0, 0.2337, 0], ["Ge", "2a", 0, 0, 0.3345], ["Ge", "2a", 0, 0, 0.6336], ["Ge", "2b", 0, 0.5, 0.3051]], "relaxed_in": "r²SCAN", "starting_structure": "a calculated one from the Materials Project"}, "ground_state": {"method": "r²SCAN", "program": "dft", "energy_above_hull_meV_per_atom": 105, "magnetic_order": "none"}, "notes_on_the_results": {"notes": ["The free electrons' plasma energy is 2.91 eV (4.4 along a, 2.0 along b and 1.4 along c). The plasmon is given for light polarised along a, where the crystal conducts best. That polarisation's ε₁ first rises through zero at 1.09 eV, but with an ε₂ of 6.6 that is too damped to count as a plasmon. The lowest zero that is sharp, or has little loss, is the plasmon at 11.05 eV.", "Up to 8 eV, the mean ε₂ of the transitions between bands has local peaks of 5.2 at 0.4 eV, 14 at 1.5 eV and 13 at 2.8 eV. For light polarised along a, the ε₂ of the transitions between bands is already over 1 at 0.3 eV, the lowest energy that is looked at, so no onset is given. A clear window, in which it stays under 1 just above the plasmon, is looked for only where the plasmon lies under 5 eV.", "At 633 nm, depending on the polarisation, it reflects 31% along a, 30% along b and 39% along c, a contrast of 10 points by the unrounded values.", "Between 0.5 and 5 eV, a small sphere of it in water absorbs with its most prominent peak at 1.00 eV, where its cross-section for each volume is 7.5 μm² per μm³ and ε is −3.4 + 5.7i for the polarisation that absorbs most. By 5 eV that cross-section has risen further, to 68. The sphere's plasmon needs ε₁ near −3.5 and a small ε₂.", "From 0.38 eV to 0.95 eV the crystal is hyperbolic: ε₁ is negative for one polarisation and positive for another, and in both larger in size than ε₂. The loss matters least at 0.64 eV, where ε is −35 + 9.7i along a, 3.8 + 6.6i along b and 14 + 2.3i along c. Its lower end is set by the positive ε₁, and just beyond it ε is 4.7 + 5.2i along c. Its upper end is set by the negative ε₁, and just beyond it ε is −5.4 + 5.5i along a.", "The remaining notes are on the crystal's structure and ground state.", "Another structure of this formula, one from Alexandria in space group Cmcm, lies 42 meV per atom below the crystal."]}, "run_times": {"this_property": ["r²SCAN single point with independent-particle optics (5 atoms, 432 k-points, 216-point k-mesh for the optics, 86 bands, k·p interpolation between the k-points): 64 s on 4 vCPUs (Intel Xeon)."]}}